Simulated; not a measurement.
{"series": "Ions by the loss of H from HfH₃₋ₙClₙ, in the gas", "what_changes": "the number of H ligands that Cl replaces, n", "about": "These values are gathered from the members' own records, and the series may have further members that aren't given here. A pair of members is compared in the methods that have both. The methods disagree on it if two put it in opposite orders, each by more than any stated margin, and it's otherwise too close to tell if one is within that margin. Signs are counted likewise. A percentage is null where the mean size is within the margin. Agreement between methods doesn't show that they're right.", "quantities": [{"quantity": "the threshold at 0 K of dissociative attachment, with the electron on what is lost, in eV", "methods_and_checks": ["A threshold is the least energy that an electron has to bring for the parts at rest, with no barrier or resonance calculated, and a negative one means that the step gives out energy. Single points in PySCF, in a triple-zeta basis with diffuse functions (quadruple zeta for CCSD(T)), on ωB97X-D3(BJ) structures, with a shared spin–orbit shift and, unless the value is vertical, zero-point energy. A member may never have been made. Each ion has the lowest form that any start reached. Other isomers weren't searched for, and may lie lower. Thresholds of attachment aren't checked against measurements."], "members": [{"member": "e⁻ + HfH3 → HfH2 + H⁻", "note": "In ωB97M-V, HfH2 is a mixture of spins (⟨S²⟩ is 0.32, against 0.00 for a pure singlet), and no energy is corrected for that.", "ωB97M-V": 2.38, "PBE0-D3(BJ)": 2.53, "r²SCAN-D4": 2.51, "B2GP-PLYP-D3(BJ)": 2.65, "CCSD(T)": 2.4}, {"member": "e⁻ + HfH2Cl → HfHCl + H⁻", "note": "In ωB97M-V, HfHCl is a mixture of spins (⟨S²⟩ is 0.26, against 0.00 for a pure singlet), and no energy is corrected for that.", "ωB97M-V": 2.33, "PBE0-D3(BJ)": 2.52, "r²SCAN-D4": 2.53, "B2GP-PLYP-D3(BJ)": 2.62, "CCSD(T)": 2.37}, {"member": "e⁻ + HfHCl2 → HfCl2 + H⁻", "note": "In the reference determinant of CCSD(T), HfCl2 is a mixture of spins (⟨S²⟩ is 0.51, against 0.00 for a pure singlet), which makes CCSD(T) and B2GP-PLYP-D3(BJ) less sure.", "ωB97M-V": 2.16, "PBE0-D3(BJ)": 2.43, "r²SCAN-D4": 2.47, "B2GP-PLYP-D3(BJ)": 2.47, "CCSD(T)": 2.24}], "agreement": {"margin": 0.05, "all methods": {"on_each_member's_sign": {"agree": 3, "disagree": 0}, "on_each_pair's_order": {"agree": 1, "disagree": 0, "too_close_to_tell": 2}}, "PBE0-D3(BJ) against ωB97M-V": {"on_each_member's_sign": {"agree": 3, "disagree": 0}, "on_each_pair's_order": {"agree": 2, "disagree": 0, "too_close_to_tell": 1}, "mean_difference": 0.203, "mean_absolute_difference_as_percent_of_the_mean_size": 8.9, "mean_absolute_difference_in_changes_between_members_as_percent_of_their_mean_size": 54.5}, "r²SCAN-D4 against ωB97M-V": {"on_each_member's_sign": {"agree": 3, "disagree": 0}, "on_each_pair's_order": {"agree": 1, "disagree": 0, "too_close_to_tell": 2}, "mean_difference": 0.213, "mean_absolute_difference_as_percent_of_the_mean_size": 9.3, "mean_absolute_difference_in_changes_between_members_as_percent_of_their_mean_size": 81.8}, "B2GP-PLYP-D3(BJ) against ωB97M-V": {"on_each_member's_sign": {"agree": 3, "disagree": 0}, "on_each_pair's_order": {"agree": 2, "disagree": 0, "too_close_to_tell": 1}, "mean_difference": 0.29, "mean_absolute_difference_as_percent_of_the_mean_size": 12.7, "mean_absolute_difference_in_changes_between_members_as_percent_of_their_mean_size": 18.2}, "CCSD(T) against ωB97M-V": {"on_each_member's_sign": {"agree": 3, "disagree": 0}, "on_each_pair's_order": {"agree": 2, "disagree": 0, "too_close_to_tell": 1}, "mean_difference": 0.0467, "mean_absolute_difference_as_percent_of_the_mean_size": 2.0, "mean_absolute_difference_in_changes_between_members_as_percent_of_their_mean_size": 27.3}}}, {"quantity": "the threshold at 0 K of dissociative ionisation, in eV", "methods_and_checks": ["A threshold is the least energy that an electron has to bring for the parts at rest, with no barrier or resonance calculated, and a negative one means that the step gives out energy. Single points in PySCF, in a triple-zeta basis with diffuse functions (quadruple zeta for CCSD(T)), on ωB97X-D3(BJ) structures, with a shared spin–orbit shift and, unless the value is vertical, zero-point energy. A member may never have been made. Each ion has the lowest form that any start reached. Other isomers weren't searched for, and may lie lower. The check that follows covers only the members that are marked as within it. On 16 measured thresholds of dissociative ionisation (of halomethanes, three hydrides and three carbonyls), ωB97M-V is off by a mean of 0.25 eV (2.1%), which passes the limit of 3% that was set beforehand, as do its trends."], "members": [{"member": "e⁻ + HfH3 → HfH2⁺ + H + 2 e⁻", "ωB97M-V": 10.21, "PBE0-D3(BJ)": 10.14, "r²SCAN-D4": 10.27, "B2GP-PLYP-D3(BJ)": 10.12, "CCSD(T)": 10.21}, {"member": "e⁻ + HfH2Cl → HfHCl⁺ + H + 2 e⁻", "ωB97M-V": 10.37, "PBE0-D3(BJ)": 10.23, "r²SCAN-D4": 10.32, "B2GP-PLYP-D3(BJ)": 10.25, "CCSD(T)": 10.36}, {"member": "e⁻ + HfHCl2 → HfCl2⁺ + H + 2 e⁻", "ωB97M-V": 10.58, "PBE0-D3(BJ)": 10.42, "r²SCAN-D4": 10.5, "B2GP-PLYP-D3(BJ)": 10.44, "CCSD(T)": 10.58}], "agreement": {"margin": 0.05, "all methods": {"on_each_member's_sign": {"agree": 3, "disagree": 0}, "on_each_pair's_order": {"agree": 2, "disagree": 0, "too_close_to_tell": 1}}, "PBE0-D3(BJ) against ωB97M-V": {"on_each_member's_sign": {"agree": 3, "disagree": 0}, "on_each_pair's_order": {"agree": 3, "disagree": 0}, "mean_difference": -0.123, "mean_absolute_difference_as_percent_of_the_mean_size": 1.2, "mean_absolute_difference_in_changes_between_members_as_percent_of_their_mean_size": 24.3}, "r²SCAN-D4 against ωB97M-V": {"on_each_member's_sign": {"agree": 3, "disagree": 0}, "on_each_pair's_order": {"agree": 2, "disagree": 0, "too_close_to_tell": 1}, "mean_difference": -0.0233, "mean_absolute_difference_as_percent_of_the_mean_size": 0.6, "mean_absolute_difference_in_changes_between_members_as_percent_of_their_mean_size": 37.8}, "B2GP-PLYP-D3(BJ) against ωB97M-V": {"on_each_member's_sign": {"agree": 3, "disagree": 0}, "on_each_pair's_order": {"agree": 3, "disagree": 0}, "mean_difference": -0.117, "mean_absolute_difference_as_percent_of_the_mean_size": 1.1, "mean_absolute_difference_in_changes_between_members_as_percent_of_their_mean_size": 13.5}, "CCSD(T) against ωB97M-V": {"on_each_member's_sign": {"agree": 3, "disagree": 0}, "on_each_pair's_order": {"agree": 3, "disagree": 0}, "mean_difference": -0.00333, "mean_absolute_difference_as_percent_of_the_mean_size": 0.0, "mean_absolute_difference_in_changes_between_members_as_percent_of_their_mean_size": 2.7}}}, {"quantity": "the threshold at 0 K of dissociative attachment, with the electron on what remains, in eV", "methods_and_checks": ["A threshold is the least energy that an electron has to bring for the parts at rest, with no barrier or resonance calculated, and a negative one means that the step gives out energy. Single points in PySCF, in a triple-zeta basis with diffuse functions (quadruple zeta for CCSD(T)), on ωB97X-D3(BJ) structures, with a shared spin–orbit shift and, unless the value is vertical, zero-point energy. A member may never have been made. Each ion has the lowest form that any start reached. Other isomers weren't searched for, and may lie lower. Thresholds of attachment aren't checked against measurements."], "members": [{"member": "e⁻ + HfH3 → HfH2⁻ + H", "note": "In the reference determinant of B2GP-PLYP-D3(BJ), HfH2⁻ is a mixture of spins (⟨S²⟩ is 1.10, against 0.75 for a pure doublet), which makes B2GP-PLYP-D3(BJ) less sure.", "ωB97M-V": 2.61, "PBE0-D3(BJ)": 2.53, "r²SCAN-D4": 2.57, "B2GP-PLYP-D3(BJ)": 2.65, "CCSD(T)": 2.45}, {"member": "e⁻ + HfH2Cl → HfHCl⁻ + H", "ωB97M-V": 2.15, "PBE0-D3(BJ)": 2.19, "r²SCAN-D4": 2.31, "B2GP-PLYP-D3(BJ)": 2.12, "CCSD(T)": 2.06}, {"member": "e⁻ + HfHCl2 → HfCl2⁻ + H", "ωB97M-V": 1.67, "PBE0-D3(BJ)": 1.73, "r²SCAN-D4": 1.91, "B2GP-PLYP-D3(BJ)": 1.62, "CCSD(T)": 1.62}], "agreement": {"margin": 0.05, "all methods": {"on_each_member's_sign": {"agree": 3, "disagree": 0}, "on_each_pair's_order": {"agree": 3, "disagree": 0}}, "PBE0-D3(BJ) against ωB97M-V": {"on_each_member's_sign": {"agree": 3, "disagree": 0}, "on_each_pair's_order": {"agree": 3, "disagree": 0}, "mean_difference": 0.00667, "mean_absolute_difference_as_percent_of_the_mean_size": 2.8, "mean_absolute_difference_in_changes_between_members_as_percent_of_their_mean_size": 14.9}, "r²SCAN-D4 against ωB97M-V": {"on_each_member's_sign": {"agree": 3, "disagree": 0}, "on_each_pair's_order": {"agree": 3, "disagree": 0}, "mean_difference": 0.12, "mean_absolute_difference_as_percent_of_the_mean_size": 6.8, "mean_absolute_difference_in_changes_between_members_as_percent_of_their_mean_size": 29.8}, "B2GP-PLYP-D3(BJ) against ωB97M-V": {"on_each_member's_sign": {"agree": 3, "disagree": 0}, "on_each_pair's_order": {"agree": 3, "disagree": 0}, "mean_difference": -0.0133, "mean_absolute_difference_as_percent_of_the_mean_size": 1.9, "mean_absolute_difference_in_changes_between_members_as_percent_of_their_mean_size": 9.6}, "CCSD(T) against ωB97M-V": {"on_each_member's_sign": {"agree": 3, "disagree": 0}, "on_each_pair's_order": {"agree": 3, "disagree": 0}, "mean_difference": -0.1, "mean_absolute_difference_as_percent_of_the_mean_size": 4.7, "mean_absolute_difference_in_changes_between_members_as_percent_of_their_mean_size": 11.7}}}]}